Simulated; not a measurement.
{"material": "amorphous Si₉₀Zr₁₀ oxide", "nominal_atomic_percent": {"O": 66.67, "Si": 30.0, "Zr": 3.33}, "how_its_cells_were_made": "The learned potential PET-MAD-S 1.6 cooled 6 melts of about 100 atoms (starting temperature 4300 to 4500 K) at 95 to 99 K/ps, with its pressure corrected to DFT's, to 45% of their starting temperature, and then to 300 K in a few ps. VASP, in r²SCAN+rVV10 without spin, then relaxed each glass's atoms and volume at 0 K. Springs kept the hot anions from pairing. So fast a quench leaves more disorder than a real glass has, and the composition may really crystallise or unmix.", "cell": "Number 3 of 6. One cell's values scatter about the glass's.", "atoms_in_the_cell": {"O": 66, "Si": 30, "Zr": 3}, "structure": {"method": "A learned potential's quench, last relaxed in r²SCAN+rVV10 by our DFT code.", "cubic_cell_side_angstrom": 11.22, "positions_angstrom": {"O": [[1.39, 1.55, 6.23], [6.14, 8.73, 0.53], [0.95, 6.35, 1.25], [10.98, 11.03, 0.72], [10.16, 4.7, 5.57], [2.73, 7.21, 2.77], [10.12, 4.8, 1.06], [2.21, 5.15, 8.26], [8.57, 8.75, 9.89], [1.16, 9.54, 10.39], [5.89, 5.95, 4.9], [1.46, 4.39, 5.38], [4.3, 6.71, 9.33], [9.9, 2.18, 4.55], [6.61, 3.32, 7.66], [2.23, 4.66, 2.86], [0.43, 6.76, 6.47], [4.08, 2.48, 7.85], [6.07, 7.29, 2.64], [2.98, 4.92, 10.76], [7.47, 8.01, 4.83], [9.17, 9.15, 1.22], [5.18, 4.28, 9.56], [3.61, 8.62, 0.58], [4.03, 4.0, 4.72], [8.5, 0.11, 11.22], [9.04, 2.69, 6.97], [7.85, 3.72, 4.85], [8.4, 3.36, 2.26], [2.83, 11.12, 4.75], [2.26, 2.3, 3.89], [5.42, 10.78, 4.87], [4.99, 9.22, 9.5], [6.81, 1.32, 3.66], [2.29, 8.34, 8.33], [4.32, 0.61, 2.63], [0.42, 5.1, 10.18], [0.43, 0.49, 3.85], [7.85, 6.91, 0.6], [4.74, 11.0, 0.2], [4.71, 4.99, 7.05], [6.99, 1.09, 6.43], [1.63, 2.89, 9.41], [8.02, 5.83, 3.4], [3.29, 6.39, 5.46], [10.25, 7.15, 10.99], [6.8, 7.31, 8.76], [3.93, 9.38, 3.11], [6.83, 2.03, 0.28], [6.08, 4.04, 2.81], [9.32, 2.6, 11.07], [9.41, 7.22, 7.89], [9.33, 0.29, 2.59], [8.07, 10.52, 4.97], [10.79, 2.41, 2.1], [0.42, 6.26, 3.88], [4.22, 2.3, 0.92], [9.88, 8.63, 5.71], [2.27, 0.36, 0.66], [7.9, 1.49, 9.03], [4.73, 7.89, 7.17], [11.22, 9.14, 7.91], [1.94, 11.02, 8.46], [1.52, 9.38, 1.83], [7.85, 9.19, 7.26], [5.34, 6.07, 0.39]], "Si": [[1.68, 1.04, 4.72], [9.69, 3.28, 1.27], [3.76, 0.79, 1.03], [9.28, 3.33, 5.5], [8.11, 1.58, 10.65], [4.46, 5.46, 10.39], [2.94, 8.63, 2.08], [5.11, 3.73, 8.04], [5.29, 7.87, 8.64], [7.63, 2.09, 7.54], [1.82, 4.48, 9.66], [1.35, 9.54, 8.77], [0.3, 5.53, 5.33], [10.39, 1.33, 3.26], [9.46, 10.74, 1.15], [6.84, 0.38, 4.96], [1.19, 10.35, 0.56], [4.15, 10.76, 3.89], [6.32, 7.2, 1.05], [6.86, 6.83, 3.96], [4.85, 9.42, 11.1], [8.93, 8.02, 0.08], [7.59, 4.27, 3.35], [1.56, 6.12, 2.7], [4.53, 5.36, 5.45], [11.04, 5.84, 0.24], [2.49, 3.85, 4.22], [8.18, 8.12, 8.46], [10.59, 7.94, 7.0], [8.31, 9.1, 5.68]], "Zr": [[3.0, 6.78, 7.41], [5.95, 2.24, 2.04], [2.27, 1.68, 8.0]]}}, "density": {"method": "The volume that VASP's r²SCAN+rVV10 gave after the learned potential's quench.", "known_error": "It was 4% from the measured density (root mean square) in 45 oxide glasses and dense films.", "g_per_cm3": 2.55}, "thermal_conductivity": {"method": "Calculated by the harmonic theory of Allen and Feldman, in r²SCAN+rVV10 without spin, by our plane-wave PAW DFT code. That relaxed the cell's atoms again at its volume, to 0.003 eV/Å, and found its force constants by perturbation theory, at 500 eV and Γ. They were interpolated to 4×4×4 wavevectors, with the long-ranged forces of the Born charges. A mode's diffusivity sums its couplings to the others by the heat flux, and we gave that sum's delta function a Gaussian's standard deviation of 1.5 meV, which is four spacings of the lower half of the modes. The modes have Bose–Einstein statistics, and the structure is frozen at every temperature. Anharmonicity, the long free paths of sound waves, any electrons' heat and a film's interfaces are left out.", "known_error": "It usually reads low, and it failed its check on films. For about 55 bulk oxide glasses at room temperature, it gave a median 0.8 of the measured value, and 0.65 to 1.1 for eight in ten. About a quarter of those were measured as diffusivities, which we multiplied by our own heat capacities. For 19 oxide and nitride films the median was 0.8 too, but that range was 0.5 to 1.6, and it predicted the changes between one laboratory's films no better than assuming none. In–Zn and In–Ga–Zn oxides read 0.45 to 0.75, and no oxide of Hf or Zr could be checked. Other temperatures are nearly unchecked, and the cold values can be much lower still, as Si₃N₄'s was at 100 K.", "at_300_k_w_per_m_k": 0.882, "along_x_y_and_z_at_300_k_w_per_m_k": [0.856, 0.846, 0.943], "by_temperature_w_per_m_k": {"100 K": 0.446, "150 K": 0.615, "200 K": 0.732, "250 K": 0.817, "300 K": 0.882, "400 K": 0.973, "500 K": 1.03, "600 K": 1.07}}, "dielectric_response": {"method": "Perturbation theory in r²SCAN+rVV10 by our DFT code, on a shifted 2×2×2 mesh, with the ions' part from the harmonic modes at Γ. One soft mode can dominate that part in a cell.", "known_error": "These weren't themselves checked against measurements. In 356 oxide cells both constants were a median 2% above those of a method in VASP, whose static constant erred by about 25% against measured oxides. That one was 1.6 to 1.8 times too high for five of nine films with much La or Zr, and only 0.4 to 0.6 of the four highest measured constants, those of Nb₂O₅, SrTa₂O₆, LaLuO₃ and a bismuth borate.", "electronic_dielectric_constant": 2.35, "static_dielectric_constant": 4.45, "mean_born_charges_e": {"O": -1.67, "Si": 3.27, "Zr": 4.12}}, "run_times": ["r²SCAN+rVV10 relaxation, perturbation theory with a field and Allen–Feldman sums in our DFT code (99 atoms): 485 s on 16 vCPUs (AMD EPYC)."]}